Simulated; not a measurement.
{"formula": "RbZn4As3", "space_group": "P4/mmm", "property": "elastic stiffness", "method": {"name": "r²SCAN, from the stresses under strains of about 1% with the atoms relaxed, at 0 K", "program": "dft", "known_error": "In our tests of r²SCAN on semiconductors and insulators without moments, the bulk modulus was typically 6% from the measured one (167 crystals), and the shear modulus 4%, mostly too high (57)."}, "notes": ["The constants are the independent ones, in Voigt's notation, with x along a and y in the plane of a and b.", "The first three moduli are a polycrystal's, as Hill's means of Reuss's and Voigt's bounds, and they give the sound speeds and the Debye temperature. The hydrostatic bulk modulus is a single crystal's, in the limit of zero pressure. The minimum conductivity is Cahill's estimate of what vibrations alone would carry in the same solid fully disordered, at high temperature, and isn't the crystal's.", "An elastically stable crystal can still have unstable vibrations."], "caution": "The crystal's structure or ground state is in some doubt; see the notes after the results.", "structure": {"cell": {"a": 4.147, "c": 10.429}, "sites": [["Rb", "1a", 0, 0, 0], ["Zn", "4i", 0, 0.5, 0.3426], ["As", "1b", 0, 0, 0.5], ["As", "2h", 0.5, 0.5, 0.2109]], "relaxed_in": "r²SCAN", "starting_structure": "a measured one from the Crystallography Open Database"}, "values": {"bulk_modulus_GPa": 38.1, "shear_modulus_GPa": 21.5, "young_modulus_GPa": 54.4, "poisson_ratio": 0.26, "elastically_stable": true, "elastic_constants_GPa": {"C11": 102, "C12": 12.5, "C13": 18.0, "C33": 53.9, "C44": 15.4, "C66": 16.6}, "density_g_per_cm3": 5.29, "hydrostatic_bulk_modulus_GPa": 36.7, "bulk_modulus_bounds_GPa": [36.7, 39.5], "shear_modulus_bounds_GPa": [19.6, 23.5], "universal_anisotropy_index": 1.1, "bulk_over_shear_modulus": 1.77, "young_moduli_along_x_y_z_GPa": [95.9, 95.9, 48.3], "linear_compressibilities_along_x_y_z_per_TPa": [6.48, 6.48, 14.2], "longitudinal_sound_speed_km_per_s": 3.55, "transverse_sound_speed_km_per_s": 2.02, "mean_sound_speed_km_per_s": 2.24, "debye_temperature_K": 237, "minimum_lattice_thermal_conductivity_W_per_m_K": 0.53}, "ground_state": {"method": "r²SCAN", "program": "dft", "energy_above_hull_meV_per_atom": 0, "magnetic_order": "none"}, "notes_on_the_results": {"notes": ["The remaining notes are on the crystal's structure and ground state.", "Learned potentials relaxed some other structures of this formula and put them higher, and DFT didn't calculate them, so one may still be lower.", "In r²SCAN, a gap as narrow as this crystal's is often half the real one, or less."]}, "run_times": {"this_property": ["r²SCAN relaxation in a fixed cell for the elastic constants, 2 runs (8 atoms, 1,792 k-points, 5 steps): 1.7 to 1.9 min each on 16 vCPUs (AMD EPYC).", "r²SCAN relaxation in a fixed cell for the elastic constants, 2 runs (8 atoms, 1,792 k-points): 3.7 min (3 steps) and 4.3 min (4 steps) on 4 vCPUs (Intel Xeon 6975P-C).", "Together these used 89 vCPU-minutes."]}}